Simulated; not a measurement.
{"formula": "NbPdAl", "space_group": "I4mm", "property": "optical response and colour of a metal", "method": {"name": "r²SCAN", "program": "dft", "known_error": "In our tests on 21 metals, its reflectance near 633 nm missed the measured one by 4 percentage points in the median, but by 19 to 28 in copper, TiN and AuAl₂, and in an earlier test by 38 in VN."}, "notes": ["The spectrum is that of independent particles, without local fields or spin–orbit coupling. The free electrons' damping isn't calculated, but taken as 0.1 eV. The transitions between bands are smeared by 0.1 eV, and their lifetimes, which would smooth peaks and dips, are left out.", "A reflectance is a flat surface's at normal incidence, and the colour is that of its mirror reflection in daylight. They and ε are means over polarisations. The film is free-standing and has that mean ε, and the sunlight is AM1.5G. The sphere is far smaller than the wavelength, and a value for a range is a mean over photon energy.", "The lowest plasmon is taken as the first energy at which ε₁ rises through zero with an ε₂ under 2, or under 5 if that zero is sharp. The strongest peak of energy loss can lie far higher. Over 8 eV ε₁ often grazes zero, so the plasmon can be many eV wide, and another zero could have counted. Its energy hasn't been tested against measurement."], "values": {"unscreened_plasma_energy_of_free_electrons_eV": 4.23, "least_unscreened_plasma_energy_over_polarisations_eV": 3.65, "polarisation_of_plasmon_and_onset": "across c", "lowest_plasmon_eV": 16.77, "interband_onset_eV": 0.33, "reflectance_percent": {"450 nm": 49, "550 nm": 53, "633 nm": 54, "650 nm": 55}, "permittivity_at_633_nm": {"ε1": 2.9, "ε2": 24}, "interband_ε2": {"0.5 eV": 14, "0.75 eV": 25, "1 eV": 32, "1.25 eV": 42, "1.5 eV": 32, "2 eV": 23, "3 eV": 19, "5 eV": 10}, "colour_CIELAB": {"L*": 78, "a*": 1, "b*": 3, "C*": 3}, "sunlight_absorbed_by_an_opaque_piece_percent": 44, "daylight_through_a_10_nm_film_percent": 21, "width_of_hyperbolic_range_eV": 0.0, "absorption_of_a_small_sphere_in_water_um2_per_um3": {"400 to 700 nm": 12, "700 to 1350 nm": 4.0}, "mean_interband_ε2_from_800_to_2500_nm": 31}, "structure": {"cell": {"a": 2.888, "c": 11.142}, "sites": [["Nb", "2a", 0, 0, 0], ["Pd", "2a", 0, 0, 0.3144], ["Al", "2a", 0, 0, 0.6734]], "relaxed_in": "r²SCAN", "starting_structure": "a calculated one from the Alexandria database"}, "ground_state": {"method": "r²SCAN", "program": "dft", "energy_above_hull_meV_per_atom": 17, "magnetic_order": "none"}, "notes_on_the_results": {"notes": ["The free electrons' plasma energy is 4.23 eV (4.5 across c and 3.6 along c). The plasmon is given for light polarised across c, where the crystal conducts best. That polarisation's ε₁ first rises through zero at 0.64 eV, but with an ε₂ of 34 that is too damped to count as a plasmon. The lowest zero that is sharp, or has little loss, is the plasmon at 16.77 eV.", "Up to 8 eV, the mean ε₂ of the transitions between bands has a local peak of 42 at 1.2 eV. For light polarised across c, the ε₂ of the transitions between bands first reaches 1 at 0.33 eV. A clear window, in which it stays under 1 just above the plasmon, is looked for only where the plasmon lies under 5 eV.", "At 633 nm, depending on the polarisation, it reflects 56% across c and 51% along c, a contrast of 5 points.", "The absorption of a small sphere of it in water has no strong, clear peak between 0.5 and 5 eV, but rises to 51 μm² per μm³ by 5 eV. The sphere's plasmon needs ε₁ near −3.5 and a small ε₂.", "From 3.66 eV to 4.45 eV, ε₁ is negative for one polarisation and positive for another, and that is the widest of several such stretches. But to count as hyperbolic it has to be larger in size than ε₂ in both, and no such range is 0.05 eV wide. Within that stretch it comes nearest at 4.12 eV, where ε is −2.9 + 14i across c and 2.4 + 13i along c."]}, "run_times": {"this_property": ["r²SCAN single point with independent-particle optics (3 atoms, 1,600 k-points, 43 bands, k·p interpolation between the k-points): 30 s on 4 vCPUs (AMD EPYC)."]}}